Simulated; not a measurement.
{"formula": "SrCeO2I", "space_group": "Cmcm", "property": "electric field gradients and quadrupole couplings", "method": {"name": "r²SCAN+U (U = 1 eV on Ce)", "program": "dft", "known_error": "In our tests on 74 crystals, none a known magnet or with a U, 83 quadrupole couplings lay typically 10% from the measured ones, but small ones can be far off, and in four salts with nearly degenerate d orbitals Fe's Mössbauer splittings were mostly 1.6 to 3 times too large."}, "notes": ["The gradients are for atoms at rest. Vzz is the tensor's principal value of largest size. A coupling is the size of eQVzz/h, for the isotope's tabulated quadrupole moment Q (Stone, IAEA, INDC(NDS)-0833, 2021).", "Spin–orbit coupling is left out, which can move the gradients at and beside Ce and I. In our tests it moved some heavy elements' by next to nothing, and Bi's in Bi₂Se₃ by over half.", "The gradients are those of the magnetic state, whose order, uneven filling of the orbitals or slight distortion can give a site a gradient or an asymmetry that the structure's symmetry forbids. Where it makes a site's atoms differ, the largest is given. An NQR line leaves out the hyperfine field of that order, which would split it.", "The remaining notes are on the crystal's structure and ground state.", "In our tests on UO₂, CeO₂ and CeF₃, the gap in r²SCAN+U was about 1 to 3 eV too narrow (against the measured gaps in Chen and Kaltsoyannis, J. Phys. Chem. C 126, 11426, 2022; Lukens et al., Chemical Science, 2023; and Itoh et al., Journal of Luminescence, 2009).", "r²SCAN+U can choose the wrong magnetic order, or give one to a crystal that really has none."], "caution": "The crystal's structure or ground state is in some doubt; see the notes after the results.", "structure": {"cell": {"a": 5.989, "b": 13.648, "c": 5.955}, "sites": [["Sr", "4c", 0, 0.0826, 0.25], ["Ce", "4c", 0, 0.4262, 0.25], ["O", "8e", 0.2643, 0, 0], ["I", "4c", 0, 0.7521, 0.25]], "relaxed_in": "r²SCAN+U (U = 1 eV on Ce)", "starting_structure": "a calculated one, made by putting other elements into a structure from the Materials Project or the Crystallography Open Database and relaxing it with the learned potential PET-OMat"}, "values": {"sites": {"Sr": {"Vzz_1e21_V_per_m2": 8.75, "asymmetry": 0.15, "isotope": "87Sr", "quadrupole_coupling_size_MHz": 64.5, "highest_NQR_line_MHz": 10.7}, "Ce": {"Vzz_1e21_V_per_m2": null}, "O": {"Vzz_1e21_V_per_m2": 0.99, "asymmetry": 0.19, "isotope": "17O", "quadrupole_coupling_size_MHz": 0.615, "highest_NQR_line_MHz": 0.183}, "I": {"Vzz_1e21_V_per_m2": -2.45, "asymmetry": 0.12, "Vzz_axis": "along b", "isotope": "127I", "quadrupole_coupling_size_MHz": 40.7, "highest_NQR_line_MHz": 12.2}}}, "ground_state": {"method": "r²SCAN+U", "program": "dft", "energy_above_hull_meV_per_atom": 0, "magnetic_order": "ferromagnetic", "kind_of_order_is_decided_in_this_method": false}, "notes_on_the_results": {"notes": ["In 10²¹ V/m², Vzz comes out as +20.9 (asymmetry 0.12) at Ce. That isn't given as a value, since the f shell may be partly filled, and this calculation can't be relied on for which of its orbitals are filled.", "By Löwdin's projections, I's p orbital along the axis of Vzz holds 1.78 electrons, and the two across it 1.80 each on average. These counts move charge from anions to cations, so they compare only between sites with like neighbours, and to about 0.03 electron. In our tests an imbalance of under 0.2 electron followed the gradient poorly.", "The remaining notes are on the crystal's structure and ground state.", "The magnetic order is undecided, since the lowest states are too close to rank with confidence.", "The electrons with a U may settle in several states, and this is the lowest that a search found in this cell."]}, "run_times": {"this_property": ["r²SCAN+U single point with electric field gradients (10 atoms, 192 k-points, spin-polarised): 3.6 min on 4 vCPUs (Intel Xeon).", "r²SCAN+U single point (10 atoms, 192 k-points, spin-polarised): 4.4 min on 4 vCPUs (Intel Xeon).", "Together these used 32 vCPU-minutes."]}}